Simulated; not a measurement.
{"formula": "Ti6Ga2C", "space_group": "Fm-3m", "property": "surface energy and work function", "of": {"face": "(1 0 0)", "terminations": ["Ti2Ga2, with Ti4C at 2.04 Å beneath it as cut", "Ti4C, with Ti2Ga2 at 2.04 Å beneath it as cut"]}, "method": {"name": "r²SCAN on a slab", "program": "dft", "known_error": "In our r²SCAN tests on four faces of Fe and Ni, work functions were 0.25 to 1.0 eV too low, and Fe's mean surface energy matched measurement; other magnets' are untested."}, "notes": ["The slab was started in the crystal's magnetic order, and no other was tried at the face.", "The surface stress is rough: in our test on one face of a metal, it went from 0.8 to 1.9 N/m with the mesh and the thickness.", "The slab's two sides differ, so its energy and stress are their means, and any pair of numbers is in the order of the terminations.", "The slab is bare and stoichiometric. A learned potential (PET-OMat) chose its cut and starting positions, from which r²SCAN relaxed it, with its middle held. A reconstruction may have been missed, and no other thickness was tried."], "caution": "The crystal's structure or ground state is in some doubt; see the notes after the results.", "structure": {"cell": {"a": 8.174}, "sites": [["Ti", "24e", 0.2546, 0, 0], ["Ga", "8c", 0.25, 0.25, 0.25], ["C", "4a", 0, 0, 0]], "relaxed_in": "r²SCAN", "starting_structure": "a calculated one from the Alexandria database", "slab": {"atoms": 27, "thickness_A": 12.3, "surface_cell": {"a": 5.78, "b": 5.78, "gamma": 90.0}}}, "values": {"mean_surface_energy_J_per_m2": 1.89, "work_function_eV": [3.6, 4.23], "mean_tensile_surface_stress_averaged_over_directions_N_per_m": 2.1, "outer_atoms_move_out_from_slab_middle_A": [{"Ti": 0.03, "Ga": -0.14}, {"Ti": -0.09, "C": 0.17}]}, "ground_state": {"method": "r²SCAN", "program": "dft", "energy_above_hull_meV_per_atom": 65, "magnetic_order": "ferromagnetic"}, "notes_on_the_results": {"notes": ["The cut breaks 23.9 Ti–Ga (2.89 Å), 23.9 Ti–Ti (2.84 to 2.94 Å) and 3.0 Ti–C (2.08 Å) bonds per nm², for the two new faces together.", "The remaining notes are on the crystal's structure and ground state.", "DFT often gives a metal weak moments that the real one lacks, so this one's may not be real."]}, "run_times": {"this_property": ["The learned potential PET-OMat, first guess at the structure, which DFT may not use (9 atoms): 15 s on 4 vCPUs (AMD EPYC).", "The learned potential PET-OMat, screening and relaxations of candidate slabs, 3 runs (at most 96 atoms): from 30 s (1 face) to 86 s (7 faces) on 16 vCPUs (AMD EPYC), summing to 2.8 min.", "r²SCAN relaxation in a fixed cell, 4 runs (spin-polarised, cell with vacuum): from 47 s (27 atoms, 49 k-points, 4 steps) to 2.5 min (36 atoms, 35 k-points, 6 steps) on 16 vCPUs, summing to 6.5 min.", "r²SCAN single point, 6 runs (spin-polarised): from 30 s (9 atoms, 1,600 k-points) to 5.0 min (36 atoms, 70 k-points, cell with vacuum) on 16 vCPUs, summing to 13 min.", "r²SCAN single point (9 atoms, 1,400 k-points, spin-polarised): 3.6 min on 4 vCPUs (Intel Xeon).", "Together these used 6.3 vCPU-hours.", "These runs were for 4 cuts of its faces together."]}}